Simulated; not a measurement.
{"formula": "Cs2CeAs2O6", "space_group": "C2/m", "property": "electric field gradients and quadrupole couplings", "method": {"name": "r²SCAN+rVV10", "program": "dft", "known_error": "In our tests on 74 crystals, 83 quadrupole couplings of various elements lay typically 10% from the measured ones, and within 25% four times in five, though small ones can be far off."}, "notes": ["The gradients are for atoms at rest. Vzz is the tensor's principal value of largest size. A coupling is the size of eQVzz/h, for the isotope's tabulated quadrupole moment Q (Stone, IAEA, INDC(NDS)-0833, 2021). A site's number counts its element's sites in the structure's order.", "Spin–orbit coupling is left out, which can move the gradients at and beside Ce. In our tests it moved some heavy elements' by next to nothing, and Bi's in Bi₂Se₃ by over half.", "The remaining notes are on the crystal's structure and ground state.", "The gap in r²SCAN+rVV10 is typically 20 to 30% too narrow, by our tests."], "values": {"sites": {"Cs": {"Vzz_1e21_V_per_m2": 12.9, "asymmetry": 0.0, "isotope": "133Cs", "quadrupole_coupling_size_MHz": 1.07, "highest_NQR_line_MHz": 0.229}, "Ce": {"Vzz_1e21_V_per_m2": 14.1, "asymmetry": 0.03}, "As": {"Vzz_1e21_V_per_m2": -22.6, "asymmetry": 0.02, "Vzz_axis": "at 61° to its shortest bond (to O)", "isotope": "75As", "quadrupole_coupling_size_MHz": 170, "highest_NQR_line_MHz": 84.8}, "O1": {"Vzz_1e21_V_per_m2": 9.66, "asymmetry": 0.0, "isotope": "17O", "quadrupole_coupling_size_MHz": 5.98, "highest_NQR_line_MHz": 1.79}, "O2": {"Vzz_1e21_V_per_m2": 9.36, "asymmetry": 0.07, "isotope": "17O", "quadrupole_coupling_size_MHz": 5.79, "highest_NQR_line_MHz": 1.74}}}, "structure": {"cell": {"a": 10.564, "b": 6.07, "c": 8.941, "beta": 127.65}, "sites": [["Cs", "4i", 0.2091, 0, 0.7548], ["Ce", "2a", 0, 0, 0], ["As", "4i", 0.4774, 0, 0.2785], ["O", "4i", 0.269, 0, 0.1614], ["O", "8j", 0.004, 0.2737, 0.8324]], "relaxed_in": "r²SCAN+rVV10", "starting_structure": "a calculated one from the Alexandria database"}, "ground_state": {"method": "r²SCAN+rVV10", "program": "dft", "energy_above_hull_meV_per_atom": 55, "magnetic_order": "none"}, "notes_on_the_results": {"notes": ["By Löwdin's projections, As's p orbital along the axis of Vzz holds 1.03 electrons, and the two across it 0.61 each on average. These counts move charge from anions to cations, so they compare only between sites with like neighbours, and to about 0.03 electron. In our tests such counts followed large changes of a gradient, but not always those of about 10%."]}, "run_times": {"this_property": ["r²SCAN+rVV10 single point with electric field gradients (11 atoms, 180 k-points): 23 s on 16 vCPUs (Intel Xeon).", "r²SCAN+rVV10 single point (11 atoms, 180 k-points): 17 s on 16 vCPUs (Intel Xeon).", "Together these used 11 vCPU-minutes."]}}